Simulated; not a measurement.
{"formula": "Cs4PbBr6", "space_group": "R-3c", "property": "infrared spectrum", "method": {"name": "r²SCAN+rVV10, from the harmonic vibrations at Γ and the Born charges, with the response to a field in r²SCAN", "program": "dft", "known_error": "In our tests of r²SCAN on 200 measured infrared and Raman lines of 41 crystals, half of the frequencies were within 1.6% and nine in ten within 7%, soft ones worst, but no intensity was compared with a measurement."}, "notes": ["By symmetry, the optical modes are 4A1g + 10Eg, seen in Raman spectra alone; 6A2u + 11Eu, seen in infrared spectra alone; and 5A1u + 6A2g, seen in neither.", "Only a few kinds of bond are examined in naming a mode's motion, so it may also stretch others.", "The lines are at their harmonic, transverse frequencies. Stability away from Γ wasn't calculated. Intensities are areas, averaged over directions and for a mole of the formula as it's written. A relative one has the largest as 100, and is null where symmetry forbids the line. Brackets give the direction of the field that is absorbed. Only the main shares of the kinetic energy are given.", "The values leave out spin–orbit coupling.", "The remaining notes are on the crystal's structure and ground state.", "Without spin–orbit coupling, the gap in r²SCAN+rVV10 of a halide of Tl or Pb is typically about 10% too narrow.", "With spin–orbit coupling a gap in r²SCAN+rVV10 is usually too narrow, so it needn't be nearer the real one than the gap without."], "caution": "Some of these results are doubtful; see the notes after them.", "structure": {"cell": {"a": 13.597, "c": 17.244}, "sites": [["Cs", "6a", 0, 0, 0.25], ["Cs", "18e", 0.3769, 0, 0.25], ["Pb", "6b", 0, 0, 0], ["Br", "36f", 0.0297, 0.1948, 0.398]], "relaxed_in": "r²SCAN+rVV10", "starting_structure": "a measured one from the Crystallography Open Database"}, "values": {"infrared_active_lines": 17, "strongest_line_cm-1": 92, "its_intensity_km_per_mol": 249, "total_intensity_km_per_mol": 739, "highest_polar_longitudinal_frequency_cm-1": 131, "lines": [{"frequency_cm-1": 20, "symmetry": "Eg", "relative_intensity": null, "raman_active": true, "kinetic_energy": "Cs 67%, Br 33%"}, {"frequency_cm-1": 36, "symmetry": "Eu (⊥ c)", "relative_intensity": 0, "raman_active": false, "kinetic_energy": "Br 44%, Pb 40%, Cs 16%"}, {"frequency_cm-1": 37, "symmetry": "A1u", "relative_intensity": null, "raman_active": false, "kinetic_energy": "Pb 40%, Br 32%, Cs 29%"}, {"frequency_cm-1": 37, "symmetry": "Eu (⊥ c)", "relative_intensity": 1, "raman_active": false, "kinetic_energy": "Cs 62%, Br 29%"}, {"frequency_cm-1": 39, "symmetry": "A1g", "relative_intensity": null, "raman_active": true, "kinetic_energy": "Cs 79%, Br 21%"}, {"frequency_cm-1": 41, "symmetry": "A2g", "relative_intensity": null, "raman_active": false, "kinetic_energy": "Cs 66%, Br 34%"}, {"frequency_cm-1": 42, "symmetry": "Eu (⊥ c)", "relative_intensity": 0, "raman_active": false, "kinetic_energy": "Cs 72%, Br 21%"}, {"frequency_cm-1": 42, "symmetry": "A2u (∥ c)", "relative_intensity": 0, "raman_active": false, "kinetic_energy": "Cs 56%, Br 36%"}, {"frequency_cm-1": 45, "symmetry": "Eg", "relative_intensity": null, "raman_active": true, "kinetic_energy": "Cs 79%, Br 21%"}, {"frequency_cm-1": 47, "symmetry": "A2g", "relative_intensity": null, "raman_active": false, "kinetic_energy": "Cs 59%, Br 41%"}, {"frequency_cm-1": 48, "symmetry": "A1u", "relative_intensity": null, "raman_active": false, "kinetic_energy": "Br 55%, Cs 38%"}, {"frequency_cm-1": 50, "symmetry": "Eg", "relative_intensity": null, "raman_active": true, "kinetic_energy": "Cs 82%, Br 18%"}, {"frequency_cm-1": 51, "symmetry": "A2u (∥ c)", "relative_intensity": 8, "raman_active": false, "kinetic_energy": "Br 69%, Cs 22%"}, {"frequency_cm-1": 51, "symmetry": "Eu (⊥ c)", "relative_intensity": 4, "raman_active": false, "kinetic_energy": "Cs 60%, Br 20%, Pb 20%"}, {"frequency_cm-1": 57, "symmetry": "A2u (∥ c)", "relative_intensity": 0, "raman_active": false, "kinetic_energy": "Cs 55%, Br 25%, Pb 20%"}, {"frequency_cm-1": 58, "symmetry": "Eu (⊥ c)", "relative_intensity": 10, "raman_active": false, "kinetic_energy": "Cs 55%, Br 39%"}, {"frequency_cm-1": 58, "symmetry": "A2g", "relative_intensity": null, "raman_active": false, "kinetic_energy": "Br 66%, Cs 34%"}, {"frequency_cm-1": 60, "symmetry": "Eg", "relative_intensity": null, "raman_active": true, "kinetic_energy": "Cs 86%"}, {"frequency_cm-1": 64, "symmetry": "A1g", "relative_intensity": null, "raman_active": true, "kinetic_energy": "Br 81%, Cs 19%", "motion": "stretches Cs–Br"}, {"frequency_cm-1": 67, "symmetry": "Eg", "relative_intensity": null, "raman_active": true, "kinetic_energy": "Br 85%, Cs 15%", "motion": "stretches Cs–Br"}, {"frequency_cm-1": 67, "symmetry": "Eu (⊥ c)", "relative_intensity": 0, "raman_active": false, "kinetic_energy": "Br 91%"}, {"frequency_cm-1": 68, "symmetry": "A2u (∥ c)", "relative_intensity": 1, "raman_active": false, "kinetic_energy": "Cs 59%, Br 41%", "motion": "stretches Cs–Br"}, {"frequency_cm-1": 70, "symmetry": "A1u", "relative_intensity": null, "raman_active": false, "kinetic_energy": "Br 62%, Cs 32%", "motion": "stretches Cs–Br"}, {"frequency_cm-1": 74, "symmetry": "Eu (⊥ c)", "relative_intensity": 50, "raman_active": false, "kinetic_energy": "Br 56%, Cs 35%", "motion": "stretches Cs–Br"}, {"frequency_cm-1": 75, "symmetry": "Eg", "relative_intensity": null, "raman_active": true, "kinetic_energy": "Br 65%, Cs 35%", "motion": "stretches Cs–Br"}, {"frequency_cm-1": 75, "symmetry": "A2g", "relative_intensity": null, "raman_active": false, "kinetic_energy": "Cs 87%", "motion": "stretches Cs–Br"}, {"frequency_cm-1": 76, "symmetry": "Eu (⊥ c)", "relative_intensity": 3, "raman_active": false, "kinetic_energy": "Br 86%", "motion": "stretches Cs–Br"}, {"frequency_cm-1": 79, "symmetry": "Eg", "relative_intensity": null, "raman_active": true, "kinetic_energy": "Br 95%", "motion": "stretches Cs–Br"}, {"frequency_cm-1": 86, "symmetry": "Eu (⊥ c)", "relative_intensity": 0, "raman_active": false, "kinetic_energy": "Br 65%, Cs 28%", "motion": "stretches Cs–Br"}, {"frequency_cm-1": 88, "symmetry": "Eg", "relative_intensity": null, "raman_active": true, "kinetic_energy": "Br 73%, Cs 27%", "motion": "stretches Cs–Br"}, {"frequency_cm-1": 89, "symmetry": "A1g", "relative_intensity": null, "raman_active": true, "kinetic_energy": "Br 99%", "motion": "stretches Cs–Br"}, {"frequency_cm-1": 89, "symmetry": "A1u", "relative_intensity": null, "raman_active": false, "kinetic_energy": "Br 96%", "motion": "stretches Cs–Br"}, {"frequency_cm-1": 89, "symmetry": "A2u (∥ c)", "relative_intensity": 96, "raman_active": false, "kinetic_energy": "Br 58%, Pb 24%, Cs 18%", "motion": "stretches Cs–Br"}, {"frequency_cm-1": 92, "symmetry": "Eu (⊥ c)", "relative_intensity": 100, "raman_active": false, "kinetic_energy": "Br 51%, Pb 41%"}, {"frequency_cm-1": 99, "symmetry": "A2g", "relative_intensity": null, "raman_active": false, "kinetic_energy": "Cs 52%, Br 48%", "motion": "stretches Cs–Br"}, {"frequency_cm-1": 100, "symmetry": "A1u", "relative_intensity": null, "raman_active": false, "kinetic_energy": "Br 55%, Pb 45%"}, {"frequency_cm-1": 101, "symmetry": "A2u (∥ c)", "relative_intensity": 0, "raman_active": false, "kinetic_energy": "Cs 47%, Br 32%, Pb 20%", "motion": "stretches Cs–Br"}, {"frequency_cm-1": 105, "symmetry": "Eg", "relative_intensity": null, "raman_active": true, "kinetic_energy": "Br 99%"}, {"frequency_cm-1": 108, "symmetry": "Eu (⊥ c)", "relative_intensity": 21, "raman_active": false, "kinetic_energy": "Br 60%, Pb 32%"}, {"frequency_cm-1": 111, "symmetry": "Eg", "relative_intensity": null, "raman_active": true, "kinetic_energy": "Br 98%"}, {"frequency_cm-1": 123, "symmetry": "A2g", "relative_intensity": null, "raman_active": false, "kinetic_energy": "Br 99%"}, {"frequency_cm-1": 126, "symmetry": "A1g", "relative_intensity": null, "raman_active": true, "kinetic_energy": "Br 100%"}]}, "ground_state": {"method": "r²SCAN+rVV10", "program": "dft", "energy_above_hull_meV_per_atom": 0, "magnetic_order": "none"}, "notes_on_the_results": {"notes": ["The second strongest line, at 89 cm⁻¹, is 96% as strong as the strongest, so a small error could make them change places.", "The Born charges, as means over directions and each element's atoms, are 1.27 for Cs, 3.04 for Pb and −1.35 for Br. A line's dipole needn't follow from the mean Born charges, since their principal values run from 0.96 to 1.74 for Cs and from −2.09 to −0.96 for Br.", "The lowest vibration at Γ, at 20 cm⁻¹, is too near zero to tell whether the crystal would distort."]}, "run_times": {"this_property": ["r²SCAN+rVV10 finite-difference Γ-point phonons with their ground state (22 atoms, 3×3×3 k-mesh): 83 s on 16 vCPUs (AMD EPYC).", "r²SCAN DFPT permittivity and Born charges with their ground state (22 atoms, 3×3×3 k-mesh, further k-points of its own for the field's response): 25 s on 16 vCPUs (AMD EPYC).", "Together these used 29 vCPU-minutes."]}}